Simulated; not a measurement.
{"what": "Modifying a surface, as before an etch: added Br, on bare Mo(100)", "coverage": "6 Br atoms in the cell, which is 7.6 per nm², or 3/4 for each (1×1) cell of the unreconstructed face", "series": "The coverage changes, through 1, 2, 4, 6, 8 and 12 in the cell.", "method": "Plane-wave PAW DFT in our DFT code, with a smooth cutoff centred on 570 eV, a shifted 4×4 mesh, a dipole correction, and Gaussian smearing of 0.2 eV, extrapolated to zero. Slabs and gases were relaxed in r²SCAN+rVV10. RPBE and rev-vdW-DF2 are single points on the r²SCAN+rVV10 structures and lattice, and of those only rev-vdW-DF2 has dispersion. The cell keeps the untreated lattice, so a modified layer can be strained. Energies have no zero-point, thermal or spin–orbit terms, and none is a barrier. Each slab's energy had a search for lower electronic states, spin-polarised ones included. Each gas is the lowest of a few shapes, in each functional's own lowest spin, which needn't be the measured ground state.", "starting_surface": "Mo₅₆, over 79.1 Å². The slab was cut from the bulk crystal, with 7 atomic layers. The lowest 2 are held at the bulk's places. It lacks any reconstruction that needs a larger cell or another number of atoms, which the real clean face can have.", "search": "Basin hopping with short anneals, on the learned potentials PET-MAD-XS and PET-MAD-S (1.6), which have no spin, tried 7,471 structures, with the added atoms on the surface, in its bonds and beneath it. The lowest structures at a lower coverage (repeated at other sites) and with other added elements were also tried here, first on a learned potential. The surface's own atoms could move, but none was added or lost. A structure didn't count if a molecule had come off, if two like added atoms had bonded, if one lay among the held atoms, or if it stood over 6 Å above the starting top. DFT calculated 13 of them and relaxed 7, with PET-MAD-S choosing the optimiser's steps. The lowest in this cell needn't be the real surface's form, nor one that it can reach.", "known_errors": "This kind's check against measurements passed for structures, and missed for energies and levels. In r²SCAN+rVV10, 25 bond lengths of adatoms on metals, Si and Ge were off by a mean 1.3% (0.03 Å), and the commonest site was right in all 30 layers, though for I on Ni(100) the lowest structure was a rebuilt one, and not the measured overlayer. It overbound H, O, Cl and I on metals by a mean 12% of the bond to the free atom (0.41 eV in 14 cases, against a mark of 8%), and by 28% in the four with a halogen. On those 14, rev-vdW-DF2 erred by 12% and RPBE by 5%. They take the lowest calculated coverage, which can be below the measured one. In r²SCAN+rVV10, eight changes of a work function, ionisation energy or electron affinity were off by a mean 38% (0.51 eV, against a mark of 25%), and 11 of 12 measured signs were right. The largest error was 87% (2.6 eV), for O on diamond, where the search found a rebuilt layer that the real surface needn't have. Against nine measured enthalpies of reactions among main-group gases, the bare electronic energies were off by a mean 2% (0.16 eV) in r²SCAN+rVV10, 8% in RPBE, 5% in rev-vdW-DF2 and 2% in HSE06. Against four of tungsten's fluorides, which also lack spin–orbit coupling, r²SCAN+rVV10 overbound by a mean 7% (0.9 eV). Removal energies haven't been checked against measurements, and aren't etch rates. They can jump by several eV between coverages, with how well the hole heals. Of about 1,600 whose remaining atoms another calculation also reached, a fifth were over 10% lower with the rest in its lowest known form. RPBE's removal energies can be far below the others'. In one test each on Si, TiN and HfO₂, relaxing the slabs in RPBE at its own volume raised them by 1, 5 and 19% (up to 0.65 eV), which closed under a fifth of that difference. A second search, twice as hard and from another seed, ended over 0.05 eV a cell above or below the first in 3 of 78 plain overlayers, and in 33 of 76 rebuilt layers. Those 33 differed by a median 3% of the mean reaction energy (0.04 eV), and four by over 10%. On the same structures and one k-point, VASP differed from our DFT code by a mean 0.7% in both 173 reaction energies (0.01 eV) and 100 removal energies (0.03 eV). ", "doubts": ["Some of these results are doubtful; see the notes after them."], "lowest_structure_in_r²SCAN+rVV10": "The added atoms lie on the surface, and break none of its back bonds. These changes count from a shifted, turned or mirrored copy of the starting surface, which is nearer to this structure.", "reaction_energies_eV (negative is downhill)": [{"reaction": "1/2 Br₂(g) → Br(surface)", "mean_from_the_starting_surface": {"r²SCAN+rVV10": -3.04, "RPBE": -2.23, "rev-vdW-DF2": -2.77}, "methods_on_its_sign": "they agree", "mean_from_4_to_6_in_the_cell": {"r²SCAN+rVV10": -2.61, "RPBE": -1.71, "rev-vdW-DF2": -2.39}}, {"reaction": "Br(g) → Br(surface)", "mean_from_the_starting_surface": {"r²SCAN+rVV10": -4.2, "RPBE": -3.35, "rev-vdW-DF2": -4.01}, "methods_on_its_sign": "they agree"}, {"reaction": "HBr(g) → Br(surface) + 1/2 H₂(g)", "mean_from_the_starting_surface": {"r²SCAN+rVV10": -2.51, "RPBE": -1.75, "rev-vdW-DF2": -2.33}, "methods_on_its_sign": "they agree"}], "taking_off_an_atom": {"about": "The energy to take one atom of the surface into the gas, alone or with ligands from within 5 Å. PET-MAD-S ranked up to 12 unlike atoms that have enough within that reach, mostly with only their own and the nearest others, and DFT relaxed what the easiest of those left behind. That had no further search, so each value is an upper bound on its reaction's energy in this cell. A lone atom was taken from a modified site. Bonds and moves are net changes, since a like atom can drop into the hole. Only these products were tried.", "from_this_surface": [{"leaves_as": "Mo(g)", "its_unpaired_electrons_in_r²SCAN+rVV10": 6, "energy_eV": {"r²SCAN+rVV10": 6.45, "RPBE": 6.04, "rev-vdW-DF2": 7.24}, "methods_on_the_sign": "they agree", "bonds_cut": {"Mo–Mo": 6, "Mo–Br": 3}, "net_bonds_gained_by_the_rest": {"Mo–Br": 1}, "atoms_tried": 2, "largest_move_of_the_rest_Å": 0.5, "doubts": ["Some of these results are doubtful; see the notes after them."], "notes_on_the_results": {"doubts": ["It's magnetic in r²SCAN+rVV10 (11.4 μB over all atoms) but hardly or not at all in RPBE, so that may be r²SCAN's known excess of magnetism."]}}, {"leaves_as": "MoBr₄(g)", "its_unpaired_electrons_in_r²SCAN+rVV10": 2, "energy_eV": {"r²SCAN+rVV10": 8.61, "RPBE": 5.53, "rev-vdW-DF2": 8.26}, "methods_on_the_sign": "they agree", "bonds_cut": {"Mo–Br": 11, "Mo–Mo": 6}, "net_bonds_gained_by_the_rest": {"Mo–Mo": 1, "Mo–Br": 2}, "its_ligands": "It had 3 of its 4 ligands, and took 1 from other atoms.", "atoms_tried": 1, "largest_move_of_the_rest_Å": 1.74, "doubts": ["Some of these results are doubtful; see the notes after them."], "notes_on_the_results": {"doubts": ["It's magnetic in r²SCAN+rVV10 (11.6 μB over all atoms) but hardly or not at all in RPBE, so that may be r²SCAN's known excess of magnetism."]}}], "from_the_starting_surface": [{"leaves_as": "Mo(g)", "its_unpaired_electrons_in_r²SCAN+rVV10": 6, "energy_eV": {"r²SCAN+rVV10": 6.42, "RPBE": 5.95, "rev-vdW-DF2": 7.12}, "methods_on_the_sign": "they agree", "bonds_cut": {"Mo–Mo": 6}, "atoms_tried": 3, "largest_move_of_the_rest_Å": 0.22, "doubts": ["Some of these results are doubtful; see the notes after them."], "notes_on_the_results": {"doubts": ["It's magnetic in r²SCAN+rVV10 (11.4 μB over all atoms) but hardly or not at all in RPBE, so that may be r²SCAN's known excess of magnetism."]}}]}, "the_modified_layer": {"about": "All in r²SCAN+rVV10, as means over each group. For the surface's own atoms, two numbers are the values before and after the modification. Bonds are judged by distance. A back bond joins two of the starting surface's atoms, other than H and terminal groups, and counts as broken once it's 25% longer or another atom has gone into it. ICOHP (more negative for a stronger covalent bond, and not a bond energy) and the bond order ICOBI come from our DFT code's own, still provisional projection, and compare only between bonds of the same elements. Bader's charges are left out where their basins are in doubt. Löwdin's depend on the projection, and show only trends.", "added_atoms": [{"atoms": "4 Br, bonded to 4 Mo", "height_over_those_Å": 1.77, "Bader_charge_e": -0.54, "Löwdin_charge_e": -0.2, "Br–Mo": {"length_Å": 2.816, "range_Å": [2.75, 2.91], "ICOHP_eV": -1.39, "ICOBI": 0.23}}, {"atoms": "2 Br, bonded to 2 Mo", "height_over_those_Å": 2.21, "Bader_charge_e": -0.56, "Löwdin_charge_e": -0.3, "Br–Mo": {"length_Å": 2.641, "ICOHP_eV": -2.27, "ICOBI": 0.38}}], "lowest_and_highest_added_atom_over_the_starting_top_Å": [1.87, 2.23], "mean_distance_to_the_nearest_like_added_atom_Å": {"Br": 3.35}, "the_surface's_atoms": [{"atoms": "4 Mo, bonded to 2 Br of the added atoms", "rise_Å": 0.02, "Bader_charge_e": [-0.1, 0.3], "change_of_Löwdin_charge_e": 0.2, "size_of_the_Hirshfeld_moment_μB": [0, 0.06], "back_bonds_an_atom": {"before": 6.0, "kept": 6.0}, "kept_back_bonds": {"to": "Mo", "length_Å": [2.713, 2.806], "ICOHP_eV": [-2.18, -1.96], "ICOBI": [0.605, 0.556]}}, {"atoms": "4 Mo, bonded to 3 Br of the added atoms", "rise_Å": 0.13, "Bader_charge_e": [-0.1, 0.32], "change_of_Löwdin_charge_e": 0.18, "back_bonds_an_atom": {"before": 6.0, "kept": 6.0}, "kept_back_bonds": {"to": "Mo", "length_Å": [2.713, 2.748], "ICOHP_eV": [-2.18, -1.99], "ICOBI": [0.605, 0.56]}}], "broken_back_bonds_in_the_cell": 0, "the_cell's_net_and_summed_absolute_moments_μB": {"before": [6.67, 10.8], "after": [7.39, 11.4], "note": "9.2 of that last sum lies on the held atoms at the slab's back, and not in the modified layer."}}, "levels_eV": {"work_function_before_and_after": {"r²SCAN+rVV10": [4.15, 4.61], "RPBE": [3.91, 4.36], "rev-vdW-DF2": [4.36, 4.68]}, "its_change": {"r²SCAN+rVV10": 0.46, "RPBE": 0.45, "rev-vdW-DF2": 0.32}}, "other_structures": {"others_that_r²SCAN+rVV10_relaxed_to_within_0.01_to_0.2_eV_a_cell": 1, "some_with_other_sites_or_bonds (which needn't be the next lowest)": [{"r²SCAN+rVV10_energy_above_this_one_eV_a_cell": 0.18, "added_atoms": "4 Br bonded to 2 Mo; 2 Br bonded to 4 Mo. Broken bonds of the surface's own: 0. New ones: 1."}]}, "structure": {"about": "Relaxed in r²SCAN+rVV10, in Cartesian Å, and without its 32 deepest atoms.", "cell": [[8.893, 0.0, 0.0], [0.0, 8.893, 0.0], [0.0, 0.0, 29.0]], "added": ["Br 5.55 7.79 13.53", "Br 1.11 7.78 13.53", "Br 6.73 2.00 13.17", "Br 2.29 2.00 13.17", "Br 8.83 4.66 13.17", "Br 4.39 4.66 13.17"], "others": ["Mo 2.20 4.12 11.43", "Mo 0.03 2.54 11.43", "Mo 6.64 4.12 11.43", "Mo 4.47 2.54 11.43", "Mo 6.54 8.85 11.33", "Mo 0.13 6.71 11.33", "Mo 4.57 6.72 11.33", "Mo 2.09 8.85 11.33", "Mo 6.69 6.66 9.87", "Mo 8.88 0.01 9.87", "Mo 2.24 6.66 9.87", "Mo 4.43 0.01 9.87", "Mo 4.45 4.46 9.81", "Mo 0.01 4.46 9.81", "Mo 2.22 2.21 9.81", "Mo 6.66 2.21 9.81", "Mo 2.23 4.46 8.27", "Mo 6.67 4.46 8.27", "Mo 8.89 2.21 8.27", "Mo 4.44 2.21 8.27", "Mo 0.00 6.67 8.25", "Mo 4.45 6.67 8.25", "Mo 6.67 8.89 8.25", "Mo 2.22 8.89 8.25"]}, "notes_on_the_results": {"doubts": ["It's magnetic in r²SCAN+rVV10 (11.4 μB over all atoms) but hardly or not at all in RPBE, so that may be r²SCAN's known excess of magnetism.", "Of the starting surface: It's magnetic in r²SCAN+rVV10 (10.8 μB over all atoms) but hardly or not at all in RPBE, so that may be r²SCAN's known excess of magnetism."]}, "run_times": ["r²SCAN+rVV10 relaxation of the starting surface in our DFT code, with other functionals' single points (56 atoms): 2,791 s on 32 vCPUs (AMD EPYC).", "r²SCAN+rVV10 relaxations of a gas in our DFT code, with other functionals' single points, 6 runs (1 to 5 atoms): 29 to 1,034 s each on 8 vCPUs (AMD EPYC).", "r²SCAN+rVV10 relaxations with the treatment undone, in our DFT code (56 atoms): 1,593 s on 32 vCPUs (AMD EPYC 9755).", "r²SCAN+rVV10 relaxations of the surfaces that products leave behind, in our DFT code, with other functionals' single points, 2 runs (55 to 57 atoms): 1,841 to 5,259 s each on 32 vCPUs (AMD EPYC, Intel Xeon).", "basin hopping on the learned potentials PET-MAD-XS and PET-MAD-S (1.6), 2 runs (62 atoms): 520 to 590 s each on 16 vCPUs (AMD EPYC, Intel Xeon).", "r²SCAN+rVV10 relaxations of a coverage's candidates in our DFT code, with other functionals' single points (62 atoms): 10,325 s on 32 vCPUs (AMD EPYC).", "relaxations with a learned potential, and not DFT, 2 runs (62 atoms): 2 s each on one shared H100."]}